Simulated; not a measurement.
{"formula": "K2PrErSe4", "space_group": "P2/m", "property": "band gap", "method": {"name": "HSE06, without phonons or spin–orbit coupling", "program": "our DFT code", "known_error": "In our tests on six semiconductors with 4f electrons in the core, HSE06's gap was narrower than the measured one, mostly an edge of absorption, by 0.35 eV on average and by up to 0.6."}, "notes": ["Real 4f levels can lie within the gap, and absorb light below it.", "Coordinates of k are in the reciprocal axes of the conventional cell.", "The remaining notes are on the crystal's structure and ground state.", "Pr and Er are calculated as trivalent, with their 4f electrons held in the core, so those moments and levels are left out. Their PAW files are pslibrary's, regenerated with an added f projector that was set by agreement with VASP."], "values": {"band_gap_eV": 2.62, "gap_type": "direct", "valence_top_at": "Γ", "conduction_bottom_at": "Γ", "least_direct_gap_eV": 2.62}, "structure": {"cell": {"a": 7.35, "b": 4.238, "c": 7.951, "beta": 107.91}, "sites": [["K", "1a", 0, 0, 0], ["K", "1e", 0.5, 0.5, 0], ["Pr", "1f", 0, 0.5, 0.5], ["Er", "1g", 0.5, 0, 0.5], ["Se", "2m", 0.2494, 0, 0.7133], ["Se", "2n", 0.2748, 0.5, 0.2921]], "relaxed_in": "r²SCAN+rVV10", "starting_structure": "a calculated one from the Alexandria database"}, "ground_state": {"method": "r²SCAN+rVV10", "program": "our DFT code", "energy_above_hull_meV_per_atom": 10, "band_gap_eV": 2.15, "magnetic_order_without_4f_moments": "none"}, "notes_on_the_results": {"notes": ["The conduction bands are as low at the zone-boundary point k = (0.5, 0.5, −0.5), to within 0.01 eV."]}, "run_times": {"this_property": ["Our DFT code, HSE06 single point with band energies (8 atoms, 48 k-points, bands at 5 k-points): 2.1 min on 16 vCPUs (Intel Xeon)."]}}